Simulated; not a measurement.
{"molecule": "PdMe2", "what": "How dimethylpalladium ionises, takes up an electron and breaks into ions, in the gas", "formula": "C2H6Pd", "ligands": {"Me": "methyl"}, "about": "Each species is calculated as one molecule in vacuum, in its lowest form found. Molecules are chosen to fill series, and some have never been made.", "series": ["The ions of MMe2, in the gas", "The ions of PdX2, in the gas", "Ions by the loss of Me from MMe2, in the gas", "Ions by the loss of X from PdX2, in the gas"], "method": {"program": "PySCF 2.15.1, with density fitting. Our own code converges most of its orbitals, by direct minimisation, moves the atoms, and does some of its sums in a faster order.", "structures": "Relaxed in ωB97X-D3(BJ) and def2-TZVP (def2-SVP on C and H past 12 atoms), with core potentials beyond Kr, and with diffuse s and p functions for an anion. Differences of its forces gave the harmonic vibrations. Hirshfeld's charges and spins rest on spherical, spin-restricted Hartree–Fock atoms in their ground configurations, with fractional fillings.", "search": "A neutral's shapes, conformers and spins were searched with the learned potential OrbMol-v2, and then with DFT. Each ion was relaxed in its likely spins, first in def2-SVP, from the neutral's structure, from forms that the potential proposed and, with up to 8 atoms, from stretched and bent ones. It's the lowest form that any start reached, even if its bonds changed. Other isomers weren't searched for, and may lie lower.", "energies": "Differences of single points on those structures, with all electrons and scalar relativity (X2C), in x2c-TZVPPall with diffuse s, p and d functions (on H, x2c-TZVPall with a diffuse s). Each electronic state is the lowest found in ωB97X-D3(BJ), and the other methods start from it. Open shells are unrestricted, and so is a singlet where that was found to lower it. The main method is ωB97M-V, whose VV10 term is added after convergence, and B2GP-PLYP is a double hybrid. Each species has the spin that is lowest in ωB97M-V, unless all three other functionals put another lower. PBE0, and r²SCAN more so, tend to spread a hole or an extra electron too widely, which makes such ions too stable. An anion counts only if it holds its electron, in ωB97M-V and at its own structure, since the energy of one that doesn't depends on the basis.", "CCSD(T)": "On BHandHLYP's determinant of the same state, in x2c-QZVPPall with diffuse s to f functions (on H, x2c-TZVPPall with diffuse s and p). The empty orbitals are cut to the natural ones with fillings over about 10⁻⁴, and MP2 adds the rest. The valence is correlated, with the outer core of groups 1 to 12 and the filled d shell of groups 13 and 14. It isn't extrapolated to a complete basis.", "shared_terms": "Every method's value includes the same spin–orbit shift, from two-component X2C with Boettger's screening, in a split-valence basis, with 30% exact and 70% non-collinear Slater exchange, whose spin part is scaled where a transition metal's spin would otherwise change. In tests that scaling itself lowered a state by up to 0.14 eV (2% of an ionisation energy), and which states had it isn't recorded. The shift can also miss much of a degenerate level's lowering, which matters most in small radicals of heavy metals. Adiabatic values and thresholds are for 0 K, with the same unscaled zero-point energies. Vertical ones have none. An affinity is positive where the anion lies below the neutral.", "neutrals_whose_search_was_refined_in_PBE0-D3(BJ)_in_dft": ["PdMe2", "CH3"]}, "checks_against_measurements": ["On 24 measured vertical ionisation energies of transition metals' compounds (d⁰ and d¹⁰ halides and oxides, metallocenes and two carbonyls), ωB97M-V is off by a mean of 0.22 eV (2.3%), which passes the limit of 5% that was set beforehand, as do its trends. It had no case like this one, so this counts as unchecked.", "On 23 measured adiabatic ionisation energies of transition metals' compounds (small oxides, carbonyls, Cp compounds and three monofluorides), ωB97M-V is off by a mean of 0.22 eV (2.9%), which passes the limit of 5% that was set beforehand, as do its trends. It had no case like this one, so this counts as unchecked.", "On 36 measured adiabatic electron affinities of transition metals' compounds (mostly oxides and carbonyls, with only two halides), ωB97M-V is off by a mean of 0.20 eV (9.8%), which passes the limit of 12% that was set beforehand, as do its trends. It had no case like this one, so this counts as unchecked.", "On 14 measured vertical detachment energies (two thirds of them of metal halides' closed-shell anions), ωB97M-V is off by a mean of 0.13 eV (2.7%), but that is too few to judge. It gave no value for 1 more. Its mean signed error is -2.0%, and its largest is 0.22 eV. Its differences between related molecules are 17% off, and 5 of the 5 that are clearly not zero have the right sign. The other methods' mean errors are PBE0-D3(BJ) 11.1% on 14, r²SCAN-D4 15.0% on 14, B2GP-PLYP-D3(BJ) 5.4% on 14, CCSD(T) 1.2% on 14.", "On 16 measured thresholds of dissociative ionisation (of halomethanes, three hydrides and three carbonyls), ωB97M-V is off by a mean of 0.25 eV (2.1%), which passes the limit of 3% that was set beforehand, as do its trends. It had no case like this one, so this counts as unchecked.", "Vertical affinities and the other thresholds have no check of their own."], "check_of_the_search": "120 of these molecules, of up to 25 atoms, were drawn at random and calculated again from other starts, with twice the search. Of 63 main-group ones, 59 kept their ionisation energies and adiabatic affinity within 0.05 eV (about 0.5% of an ionisation energy), and in 1 a value changed by over 0.2 eV or only one search found the ion. Of 57 with a transition metal, 54 kept their ionisation energies and adiabatic affinity within 0.05 eV (about 0.5% of an ionisation energy), and in none a value changed by over 0.2 eV or only one search found the ion.", "check_in_a_second_code": "Psi4 1.11 repeated ωB97M-V's single points for 56 small molecules drawn at random, from its own first guess and with no search for the electronic state. Of 99 adiabatic ionisation energies and affinities, 88 agree within 0.02 eV (about 0.2% of an ionisation energy, or 1% of an affinity), and 9 differ by over 0.1 eV. In 8 of those Psi4's total energies are the higher, as they would be if it stopped in a higher state. The median difference is 0.3 meV. ", "doubts": ["Some of these results are doubtful; see the notes after them."], "ionisation": {"vertical_ionisation_energy": {"eV": {"ωB97M-V": 8.25, "PBE0-D3(BJ)": 8.24, "r²SCAN-D4": 8.22, "B2GP-PLYP-D3(BJ)": 8.35, "CCSD(T)": 8.39}, "agreement": "They agree on its sign, and span 0.17 eV (2% of ωB97M-V's).", "of_which_eV": {"spin–orbit": -0.02}}, "adiabatic_ionisation_energy": {"eV": {"ωB97M-V": 8.17, "PBE0-D3(BJ)": 8.15, "r²SCAN-D4": 8.13, "B2GP-PLYP-D3(BJ)": 8.24, "CCSD(T)": 8.29}, "agreement": "They agree on its sign, and span 0.16 eV (2% of ωB97M-V's).", "of_which_eV": {"zero-point": -0.01, "spin–orbit": -0.02}}, "the_ion's_relaxation_from_the_neutral's_structure_in_ωB97M-V_eV": -0.07, "the_orbital_that_is_emptied_in_ωB97M-V": {"percent_on": {"Pd 4d": 48, "C 2p": 43, "Pd 5s": 4}, "rms_radius_Å": 1.5, "without_that_electron_it_is_a": "doublet"}}, "attachment": {"adiabatic_electron_affinity": {"eV": {"ωB97M-V": 0.88, "PBE0-D3(BJ)": 0.71, "r²SCAN-D4": 0.53, "B2GP-PLYP-D3(BJ)": 0.54, "CCSD(T)": 0.68}, "agreement": "They agree on its sign, and span 0.35 eV (40% of ωB97M-V's).", "of_which_eV": {"zero-point": 0.12, "spin–orbit": 0.03}}, "anion's_vertical_detachment_energy": {"eV": {"ωB97M-V": 2.47, "PBE0-D3(BJ)": 2.44, "r²SCAN-D4": 2.41, "B2GP-PLYP-D3(BJ)": 2.53, "CCSD(T)": 2.64}, "agreement": "They agree on its sign, and span 0.23 eV (9% of ωB97M-V's).", "of_which_eV": {"spin–orbit": 0.01}}, "the_extra_electron's_orbital_in_the_relaxed_anion_in_ωB97M-V": {"percent_on": {"C 2p": 41, "Pd 4d": 36, "Pd 5s": 12, "beyond the free atoms' filled and partly filled shells": 8}, "rms_radius_Å": 1.7, "note": "One of the two states is a broken-symmetry singlet, which can make this orbital too local.", "without_that_electron_it_is_a": "singlet"}, "notes": ["At the neutral's structure, PdMe2⁻ isn't bound in these calculations, so no vertical affinity is given."]}, "breaking": {"a_threshold_is": "The least energy that an electron has to bring, for two parts at rest in their lowest forms. An ion can appear later than that, since no barrier or rate of breaking is calculated, and attachment happens only at the molecule's resonances, which aren't calculated either. A negative threshold means that the step gives out energy. To break a bond into neutrals or an ion pair, an electron usually has to excite the molecule first, which can take several eV more than the energy given. Only the breaks that are listed were calculated, and another, such as one within a ligand or the loss of H2 or HX, may need less.", "breaks": [{"parts": [{"species": "PdMe", "name": "methylpalladium", "spins": {"PdMe": "doublet", "PdMe⁺": "singlet", "PdMe⁻": "singlet"}, "in_ωB97M-V_eV": {"adiabatic ionisation energy": 7.83, "adiabatic electron affinity": 0.92}}, {"species": "CH3", "name": "methyl radical", "spins": {"CH3": "doublet", "CH3⁺": "singlet", "CH3⁻": "singlet"}, "in_ωB97M-V_eV": {"adiabatic ionisation energy": 9.74, "adiabatic electron affinity": 0.05}}], "thresholds": [{"bond dissociation energy at 0 K": "PdMe2 → PdMe + CH3", "eV": {"ωB97M-V": 2.01, "PBE0-D3(BJ)": 2.09, "r²SCAN-D4": 2.21, "B2GP-PLYP-D3(BJ)": 2.26, "CCSD(T)": 2.28}, "agreement": "They agree on its sign, and span 0.27 eV (13% of ωB97M-V's).", "of_which_eV": {"zero-point": -0.19, "spin–orbit": -0.01}}, {"dissociative ionisation": "e⁻ + PdMe2 → PdMe⁺ + CH3 + 2 e⁻", "eV": {"ωB97M-V": 9.84, "PBE0-D3(BJ)": 10.08, "r²SCAN-D4": 10.25, "B2GP-PLYP-D3(BJ)": 10.12, "CCSD(T)": 10.14}, "agreement": "They agree on its sign, and span 0.41 eV (4% of ωB97M-V's).", "of_which_eV": {"zero-point": -0.18, "spin–orbit": -0.01}, "dissociation_energy_of_PdMe2⁺_into_these_in_ωB97M-V_eV": 1.67}, {"dissociative ionisation": "e⁻ + PdMe2 → PdMe + CH3⁺ + 2 e⁻", "eV": {"ωB97M-V": 11.75, "PBE0-D3(BJ)": 12.08, "r²SCAN-D4": 12.36, "B2GP-PLYP-D3(BJ)": 12.03, "CCSD(T)": 12.08}, "agreement": "They agree on its sign, and span 0.61 eV (5% of ωB97M-V's).", "of_which_eV": {"zero-point": -0.15, "spin–orbit": -0.01}, "dissociation_energy_of_PdMe2⁺_into_these_in_ωB97M-V_eV": 3.57}, {"dissociative attachment": "e⁻ + PdMe2 → PdMe⁻ + CH3", "eV": {"ωB97M-V": 1.09, "PBE0-D3(BJ)": 1.07, "r²SCAN-D4": 1.01, "B2GP-PLYP-D3(BJ)": 0.99, "CCSD(T)": 1.01}, "agreement": "They agree on its sign, and span 0.10 eV (9% of ωB97M-V's).", "of_which_eV": {"zero-point": -0.22, "spin–orbit": 0.0}, "dissociation_energy_of_PdMe2⁻_into_these_in_ωB97M-V_eV": 1.98}, {"dissociative attachment": "e⁻ + PdMe2 → PdMe + CH3⁻", "eV": {"ωB97M-V": 1.96, "PBE0-D3(BJ)": 2.16, "r²SCAN-D4": 2.34, "B2GP-PLYP-D3(BJ)": 2.31, "CCSD(T)": 2.22}, "agreement": "They agree on its sign, and span 0.38 eV (19% of ωB97M-V's).", "of_which_eV": {"zero-point": -0.22, "spin–orbit": -0.01}, "dissociation_energy_of_PdMe2⁻_into_these_in_ωB97M-V_eV": 2.84}, {"ion pair": "e⁻ + PdMe2 → PdMe⁺ + CH3⁻ + e⁻", "eV": {"ωB97M-V": 9.79, "PBE0-D3(BJ)": 10.15, "r²SCAN-D4": 10.38, "B2GP-PLYP-D3(BJ)": 10.17, "CCSD(T)": 10.08}, "agreement": "They agree on its sign, and span 0.59 eV (6% of ωB97M-V's).", "of_which_eV": {"zero-point": -0.21, "spin–orbit": -0.01}}]}], "notes": ["In ωB97M-V the lowest dissociative ionisation here is e⁻ + PdMe2 → PdMe⁺ + CH3 + 2 e⁻, at 9.84 eV. It's the lowest in the other methods too.", "In ωB97M-V the lowest dissociative attachment here is e⁻ + PdMe2 → PdMe⁻ + CH3, at 1.09 eV. It's the lowest in the other methods too."]}, "structures": [{"species": "PdMe2", "spin": "singlet", "in_ωB97X-D3(BJ)": {"parts": [{"part": "Pd", "count": 1, "Hirshfeld_charge_e": 0.41}, {"part": "Me", "count": 2, "distances_Å": {"Pd–C": 1.979}, "Hirshfeld_charge_e": -0.21}], "angles_degrees": {"C–Pd–C": [91]}, "zero_point_energy_eV": 1.949, "atoms_Å": "Pd 0.000 0.000 0.000; C -0.190 1.954 0.249; H 0.526 2.328 0.982; H -1.206 2.217 0.545; H 0.032 2.378 -0.740; C -0.461 -0.326 1.896; H 0.258 0.148 2.565; H -0.409 -1.418 2.006; H -1.470 0.021 2.120"}}, {"species": "PdMe2⁺", "spin": "doublet", "⟨S²⟩_in_ωB97M-V": 0.76, "spins_relaxed": ["doublet", "quartet"], "starts_relaxed": {"by the learned potential": 22, "by DFT": 3}, "in_ωB97X-D3(BJ)": {"parts": [{"part": "Pd", "count": 1, "Hirshfeld_charge_e": 0.83, "Hirshfeld_spin": 0.62}, {"part": "Me", "count": 2, "distances_Å": {"Pd–C": 1.999}, "Hirshfeld_charge_e": 0.08, "Hirshfeld_spin": 0.19}], "angles_degrees": {"C–Pd–C": [91]}, "zero_point_energy_eV": 1.939, "atoms_Å": "Pd 0.000 0.000 0.000; C -0.185 1.975 0.249; H 0.564 2.288 0.975; H -1.207 2.180 0.564; H 0.028 2.326 -0.766; C -0.477 -0.337 1.912; H 0.255 0.171 2.536; H -0.390 -1.428 1.950; H -1.496 0.015 2.065"}}, {"species": "PdMe2⁻", "spin": "doublet", "⟨S²⟩_in_ωB97M-V": 0.75, "spins_relaxed": ["doublet", "quartet"], "starts_relaxed": {"by the learned potential": 18, "by DFT": 4}, "in_ωB97X-D3(BJ)": {"parts": [{"part": "Pd", "count": 1, "Hirshfeld_charge_e": 0.25, "Hirshfeld_spin": 0.87}, {"part": "Me", "count": 2, "distances_Å": {"Pd–C": 2.131}, "Hirshfeld_charge_e": -0.62, "Hirshfeld_spin": 0.06}], "angles_degrees": {"C–Pd–C": [180]}, "zero_point_energy_eV": 1.829, "atoms_Å": "Pd 0.000 0.000 0.000; C -1.451 0.891 1.283; H -2.460 0.903 0.837; H -1.211 1.939 1.530; H -1.547 0.362 2.246; C 1.451 -0.892 -1.283; H 1.019 -1.233 -2.239; H 2.269 -0.198 -1.544; H 1.932 -1.776 -0.829"}}], "notes_on_the_results": {"doubts": ["In ωB97M-V, PdMe2 at the anion's structure is a mixture of spins (⟨S²⟩ is 0.39, against 0.00 for a pure singlet), and no energy is corrected for that."]}, "run_times": ["ωB97X-D3(BJ) relaxations of a neutral species, with its vibrations, and its single points in four functionals and with spin–orbit coupling, and its ions at that structure, its Hartree–Fock orbitals and its dipole in small fields, in PySCF, 3 runs (4 to 9 atoms): 35 to 385 s each on 4 vCPUs (AMD EPYC, Intel Xeon).", "CCSD(T) in a quadruple-zeta basis, in PySCF, 8 runs (5 to 9 atoms): 29 to 709 s each on 8 vCPUs (AMD EPYC, Intel Xeon).", "search over the ions' shapes, conformers and spins, with the learned potential OrbMol-v2, 3 runs (4 to 9 atoms): 24 to 34 s each on 4 vCPUs (AMD EPYC).", "ωB97X-D3(BJ) relaxations of a cation, with its vibrations, and its single points in four functionals and with spin–orbit coupling, in PySCF, 3 runs (4 to 9 atoms): 17 to 368 s each on 4 vCPUs (AMD EPYC).", "ωB97X-D3(BJ) relaxations of an anion, with its vibrations, and its single points in four functionals and with spin–orbit coupling, in PySCF, 3 runs (4 to 9 atoms): 29 to 793 s each on 4 vCPUs (AMD EPYC).", "search over shapes, conformers and spins, with the learned potential OrbMol-v2 (5 atoms): 11 s on 4 vCPUs (AMD EPYC).", "CCSD(T) in a quadruple-zeta basis, in PySCF, 3 runs (4 atoms): 9 to 14 s each on 4 vCPUs (AMD EPYC).", "a repeat of two charges' ωB97M-V single points, for the orbital between them, in PySCF (9 atoms): 80 s on 4 vCPUs (AMD EPYC)."]}